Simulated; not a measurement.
{"material": "amorphous Hf₀.₆Zr₀.₄O₂ on SiGe₃", "family": "amorphous insulators on silicon, germanium and other cubic channels", "design": {"channel": "SiGe3", "host": "Hf", "guest": "Zr", "share": 0.4, "nitrogen": 0}, "what": "band alignment of amorphous Hf₀.₆Zr₀.₄O₂ and SiGe₃(001), as the mean of 10 stacks", "method": "A stack is periodic, with two abrupt interfaces on SiGe₃(001), and has no native oxide, interlayer, hydrogen or fixed charge. The insulator has just enough extra anions to take the electrons of the faces' cut bonds. The channel is an unstrained, ordered cell of eight atoms, and not a random alloy. The insulator was melted and quenched between the faces by the learned potential PET-MAD, with every mass set to 25 u, under restraints that keep the channel whole, its back bonds free of anions, the anions apart and the film unpolarised. Then r²SCAN relaxed it for up to about eight steps at one k-point, with the channel's inner planes held, and lined up the two sides by the potentials at their atoms. The insulator's edges are medians over 6 cells of the glass alone, which PET-MAD quenched and r²SCAN relaxed. They are from PBE0 with 1/ε∞ of exact exchange, in one snapshot of PET-MAD's zero-point and 300 K vibrations. The channel's edges are HSE06's at r²SCAN's lattice, with the valence edge raised as spin–orbit coupling raises r²SCAN's. The code is our DFT code, but for the channel's lattice and spin–orbit shift and the glass's ε∞, which are VASP's. The optical permittivity is from r²SCAN in VASP.", "check_against_measurements": {"summary": "This method failed its check, against internal photoemission from one group on 12 channels and photoemission from seven groups on silicon. Between channels, a change in the insulator's conduction edge over the channel's valence edge was 0.68 eV off (root mean square), where 0.5 was allowed and predicting no change gives 0.70. A change of insulator was 0.69 eV off for electrons, against 0.64, and 0.87 for holes, against 0.92. Without silica, both were about twice as far off as predicting no change. Against internal photoemission, the conduction edges of insulators other than silica lay 0.5 eV too low on silicon, on average, and 0.5 eV too high on germanium. Barriers for holes were 0.7 eV too high on average, and Al₂O₃'s and HfO₂'s on silicon 0.9 to 2.3 eV too high. Nine of the alloy channels weren't compared, SiGe among them. The channel's gap, which the barrier for electrons subtracts, is unchecked, as are the density, the permittivity and the bonds.", "properties": {}}, "caveats": ["The potential feels no long-range field, and it sets where the ions near the interface end up, and so the interface's dipole. Melting eight pairs again in r²SCAN moved their mean barriers by up to 0.7 eV, and the standard errors leave that out.", "A stack has a gap if r²SCAN gives it over 0.3 eV at its one k-point. The others are averaged in, and the mean is unsound if they are the majority.", "By our own rule, a cell is partly crystallised if its cations' strongest Bragg peak is over half a perfect crystal's. Glassy ones have 0.15 to 0.4 of it, and some lie between.", "The hybrid's gaps of these glasses can miss those of real films by about 2 eV either way. Silica's is 9.9 eV against a measured 8.9 (Afanas'ev and Stesmans, 2000)."], "percent_of_stacks_with_a_gap": 100.0, "channel_gap_ev": 0.817, "values": {"electron_barrier_ev": 2.026, "hole_barrier_ev": 2.954, "insulator_gap_ev": 5.797, "density_g_cm3": 7.466, "optical_permittivity": 4.256}, "standard_errors_of_sampling": {"electron_barrier_ev": 0.135, "hole_barrier_ev": 0.085, "insulator_gap_ev": 0.108, "density_g_cm3": 0.045, "optical_permittivity": 0.032}, "standard_deviation_between_stacks_ev": 0.179, "with_the_glass_edges_from": {"r2scan": {"electron_barrier_ev": 1.422, "hole_barrier_ev": 2.05}, "hse06": {"electron_barrier_ev": 1.812, "hole_barrier_ev": 2.749}, "dielectric_dependent_pbe0_at_rest": {"electron_barrier_ev": 2.124, "hole_barrier_ev": 3.066}}, "partly_crystallised_but_counted_with_the_rest": {"stacks": "0 of 10", "cells_of_the_glass": "0 of 6"}, "definitions": "The barrier for holes is the channel's valence edge less the insulator's, and that for electrons is the insulator's conduction edge less the channel's. By our own rule, the glass's valence edge passes over one filled level for every 20 anions, which in oxides usually puts it 0.2 to 0.7 eV under the highest, and with nitrogen can put it further. Its conduction edge passes over up to as many empty levels that are spread over fewer than ten atoms.", "run_times": ["r²SCAN and HSE06 on the channel's crystal in our DFT code (8 atoms): 227 s on 16 vCPUs (AMD EPYC).", "melt, quench and vibrations of the glass with PET-MAD, 6 runs (99 atoms): 1,323 to 3,395 s each on 4 vCPUs (AMD EPYC, Intel Xeon).", "r²SCAN relaxation of the glass in our DFT code, 6 runs (99 atoms): 97 to 280 s each on 16 vCPUs (AMD EPYC, Intel Xeon).", "levels of the glass in our DFT code, once with HSE06 and twice with dielectric-dependent PBE0, 6 runs (99 atoms): 339 to 911 s each on 16 vCPUs (AMD EPYC, Intel Xeon).", "melt and quench of the insulator on the channel with PET-MAD, 10 runs (224 atoms): 622 to 1,335 s each on 16 vCPUs (AMD EPYC, Intel Xeon).", "r²SCAN relaxation of the stack in our DFT code, 10 runs (224 atoms): 238 to 698 s each on 16 vCPUs (AMD EPYC, Intel Xeon)."]}